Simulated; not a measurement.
{"formula": "MnPd9Ag2", "space_group": "P4/mmm", "property": "magnetic moments under pressure", "method": {"name": "r²SCAN, from cells of slightly less and more volume with the shape and atoms relaxed, at 0 K", "program": "dft", "known_error": "In our tests of r²SCAN on three strongly magnetic metals, the net moment's fall with pressure was within 12% of the measured one in two of them, but three times too small in YFe₂, and in 29 crystals whose d ln m/d ln V was 1 or more, another meta-GGA found no magnetic order in half, and typically differed by a factor of two in the rest."}, "notes": ["The remaining notes are on the crystal's structure and ground state.", "r²SCAN can give a metal moments that are too large, or that the real one lacks, and can choose the wrong order."], "structure": {"cell": {"a": 3.936, "c": 11.813}, "sites": [["Mn", "1a", 0, 0, 0], ["Pd", "1c", 0.5, 0.5, 0], ["Pd", "2e", 0, 0.5, 0.5], ["Pd", "2h", 0.5, 0.5, 0.3304], ["Pd", "4i", 0, 0.5, 0.1617], ["Ag", "2g", 0, 0, 0.3317]], "relaxed_in": "r²SCAN", "starting_structure": "a calculated one from the Alexandria database"}, "values": {"log_moment_slope_with_log_volume": 1.24, "hydrostatic_bulk_modulus_GPa": 160}, "ground_state": {"method": "r²SCAN", "program": "dft", "energy_above_hull_meV_per_atom": 12, "magnetic_order": "ferromagnetic"}, "notes_on_the_results": {"notes": ["With 2% less and more volume (steps of 0.02 in ln V), and the shape and atoms relaxed, in the same magnetic order, the pressure changes by +3.38 and −3.03 GPa, which is a bulk modulus of 160 GPa. Each 1% of volume changes a by 0.32% and c by 0.35%.", "The integral of the spin density's size, which is 0.57 μB per atom, changes by −2.61% when squeezed and by +2.35% when stretched, so d ln m/d ln V is 1.24. The net moment changes by −0.171 and +0.152 μB per formula unit."]}, "run_times": {"this_property": ["r²SCAN relaxation in a fixed cell, 7 runs (12 atoms, 486 k-points, spin-polarised): from 13 s (1 step) to 59 s (3 steps) on 16 vCPUs, summing to 3.9 min."]}}